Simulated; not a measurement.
{"material": "amorphous SiO₂/largely crystalline HfO₂ with an oxide layer of 75% Lu and 25% Rb", "family": "dipole layers between amorphous silica and largely crystalline hafnia", "design": {"dopant": "Rb", "codopant": "Lu", "share": 75}, "added_cations_1e14_per_cm2": {"Lu": 5.44, "Rb": 1.81}, "method": "Learned potentials made this structure. NEP89 quenched the two films, and PET-MAD relaxed them, and then, with every mass set to 25 u, melted the middle of the stack at 5000 K, held it at 3200 K for 4.5 ps, cooled it to 1400 K in 9 ps and then to 100 K, and relaxed it. r²SCAN at 500 eV (PAW, Γ point, dipole correction) then relaxed it for up to 12 steps, towards 0.12 eV/Å. Atoms tagged 0 stayed where the potentials put them, and those tagged 2 moved as one body. The undoped stacks' and crystalline oxides' values were calculated beforehand in the DFT code, with the same PAW files. A threshold shift is the vacuum step of a blank, which is the same stack with a layer of HfO₂, less this stack's.", "check_against_measurements": "This method missed its check: for six elements, differences between mean shifts were 0.32 V off, where 0.25 was allowed and predicting no change gives 0.44. That supports a large change's direction, and not its size. The other quantities are unchecked. No measured shift was compared for Lu. No measured shift was compared for Rb.", "limits": "There is no silicon channel, gate metal or fixed charge, and the layer was put at the interface by hand. The potentials have no explicit long-range electrostatics. PET-MAD's energies favour large dipoles more than r²SCAN's do, so it probably exaggerates differences between layers. The slab's free faces can set its gap. The melt's height is fixed by an assumed volume for each oxide, which the added thickness mostly repeats.", "note": "This is one small glass. Its step scatters from glass to glass by 0.6 to 1.2 V, depending on the layer, so only the mean of many is a prediction. A state's shares are as the DFT code divides it among the atoms, and another division would give other shares.", "zero_of_the_shifts": "The blank only adds HfO₂ to HfO₂, which should shift nothing, yet its vacuum step lies 0.26 ± 0.05 V from that of the stack with no layer, for an unknown cause. So the zero of these shifts is unsure by about that much, and those from the blank were mostly more negative than the measured ones.", "threshold_shift_of_all_cells_V": {"mean": -0.663, "standard_error": 0.092, "cells": 127, "mean_from_the_stack_with_no_layer": -0.401}, "r2SCAN": {"vacuum_step_hafnia_less_silica_eV": -2.833, "slab_gap_eV": 3.586, "highest_filled_state_shares": {"Si": 0.04, "O": 0.95, "Hf": 0.0, "Lu": 0.01, "Rb": 0.0}, "lowest_empty_state_shares": {"Si": 0.0, "O": 0.41, "Hf": 0.58, "Lu": 0.01, "Rb": 0.0}, "threshold_shift_V": 1.217, "largest_force_left_eV_per_angstrom": 0.103, "dopants": {"Lu": {"effective_coordination_number": 5.27, "oxygen_bond_angstrom": 2.197, "share_of_its_oxygens_on_Si": 0.42, "share_of_its_oxygens_on_Hf": 0.58}, "Rb": {"effective_coordination_number": 4.93, "oxygen_bond_angstrom": 2.926, "share_of_its_oxygens_on_Si": 0.58, "share_of_its_oxygens_on_Hf": 0.42}}, "Si_O_Si_bridges": 44, "oxygens_on_one_Si": 9, "O_O_bonds": 0}, "structure_from_the_learned_potentials": {"cell_angstrom": [10.5, 10.5, 29.0], "elements": "Si O Si O O O O O O Si O O O O Si Si O Si O Si O O O O Si O Si Si O O Si O O Si Si Si O O O Si O Si O O O Si Si Si Si O O O O O O O O O O O Si Si O O Si O O Si O O O O Hf O O O O O O O O O O O Hf Hf Hf O Hf O O O O O Hf Hf O O Hf O Hf O O O Hf O O O O Hf Hf O O Hf O O O O Hf Hf O O Hf Hf O O Hf O O Hf O O O Hf Hf O O O Hf O Hf O Hf O Lu Rb O O O Rb Lu O O Lu O Lu O Lu O O Lu O", "tags": "111010101100101011100001100001100000100110101101111001101110001000011100111121222112111212221112212122221211222122212111211211122111122112212222111111111111111111", "positions_angstrom": [[4.979, 2.382, 11.608], [10.487, 0.966, 10.354], [0.523, 8.914, 14.51], [9.895, 1.526, 6.138], [7.757, 5.087, 13.047], [2.95, 8.216, 5.415], [0.196, 10.307, 13.846], [3.954, 6.67, 8.84], [8.024, 2.608, 12.543], [0.076, 0.45, 12.023], [7.539, 0.433, 5.369], [5.524, 9.154, 5.34], [1.939, 7.34, 11.578], [8.316, 4.594, 7.781], [7.495, 1.042, 12.517], [4.426, 3.384, 8.663], [3.564, 2.115, 12.394], [7.163, 4.957, 8.911], [1.914, 2.658, 10.404], [0.412, 2.685, 6.68], [1.203, 8.597, 7.327], [1.874, 0.763, 8.305], [1.94, 2.366, 6.264], [7.148, 6.594, 9.172], [7.006, 8.004, 10.084], [10.326, 4.081, 6.115], [7.068, 9.426, 5.81], [8.041, 10.284, 8.41], [0.317, 2.795, 8.309], [6.104, 1.179, 11.551], [2.534, 8.917, 11.504], [9.375, 7.399, 7.361], [2.1, 6.208, 6.91], [9.219, 7.242, 5.743], [4.06, 9.236, 6.07], [2.875, 1.327, 7.115], [1.195, 9.782, 11.68], [3.12, 4.274, 8.335], [8.546, 5.795, 5.418], [7.313, 3.988, 11.989], [8.893, 0.272, 12.17], [1.636, 7.568, 6.137], [5.46, 8.432, 9.97], [5.764, 4.244, 8.31], [7.481, 4.282, 10.389], [2.039, 2.771, 12.033], [8.265, 1.59, 6.246], [4.159, 8.268, 9.082], [0.696, 6.824, 10.535], [4.597, 2.842, 10.141], [7.752, 9.474, 9.78], [0.289, 7.352, 5.21], [3.415, 0.221, 6.071], [10.265, 6.162, 11.659], [3.722, 9.249, 12.521], [9.588, 9.929, 8.074], [7.395, 7.728, 11.588], [5.716, 3.661, 12.312], [6.762, 0.458, 13.853], [7.849, 1.303, 7.825], [10.303, 8.498, 8.124], [2.657, 5.803, 8.384], [1.442, 5.877, 9.457], [7.112, 9.356, 7.442], [8.732, 4.411, 6.237], [4.313, 8.902, 7.621], [8.168, 8.371, 5.209], [1.001, 1.745, 9.374], [2.977, 8.967, 9.93], [10.492, 7.998, 9.662], [4.19, 2.051, 7.761], [7.878, 3.098, 5.744], [4.228, 9.859, 18.145], [4.222, 0.63, 20.009], [0.844, 5.917, 15.762], [6.03, 0.551, 18.127], [0.743, 4.191, 23.79], [4.256, 5.957, 20.064], [4.245, 4.192, 23.79], [0.744, 9.441, 23.791], [9.496, 1.782, 21.781], [4.335, 8.449, 19.622], [7.721, 6.44, 15.846], [7.745, 9.44, 23.79], [7.768, 9.879, 18.565], [0.762, 4.584, 18.492], [6.029, 7.266, 19.685], [4.246, 9.44, 23.79], [2.528, 7.291, 19.68], [5.995, 9.758, 21.971], [5.993, 1.784, 21.781], [9.496, 9.757, 21.97], [7.742, 8.444, 20.013], [7.768, 0.646, 20.119], [5.925, 7.271, 16.273], [2.494, 8.29, 23.361], [4.241, 7.0, 23.728], [6.16, 3.412, 17.97], [9.496, 3.04, 23.363], [7.775, 5.874, 20.132], [4.245, 5.625, 22.26], [7.747, 4.191, 23.791], [7.747, 6.999, 23.731], [4.246, 1.75, 23.737], [9.487, 7.275, 19.723], [2.494, 4.509, 21.972], [0.727, 5.884, 20.129], [2.335, 6.003, 18.154], [9.496, 4.504, 21.968], [5.995, 3.04, 23.364], [9.496, 8.289, 23.362], [7.76, 3.134, 19.937], [0.745, 6.998, 23.734], [4.246, 0.378, 22.265], [2.489, 7.036, 21.777], [2.347, 3.405, 17.964], [0.746, 1.75, 23.736], [6.19, 5.976, 18.131], [7.773, 4.553, 18.536], [0.724, 9.811, 18.293], [2.497, 1.788, 21.782], [2.459, 8.578, 18.007], [9.534, 1.999, 19.639], [2.495, 3.042, 23.365], [0.744, 0.61, 20.002], [9.35, 8.555, 18.044], [2.528, 1.999, 19.563], [5.996, 4.508, 21.972], [5.996, 7.033, 21.779], [5.938, 2.028, 19.596], [0.751, 3.153, 19.925], [0.57, 9.019, 16.187], [4.329, 6.081, 16.252], [7.746, 0.375, 22.263], [0.744, 5.627, 22.261], [2.487, 0.577, 18.016], [4.242, 3.133, 19.739], [7.745, 1.749, 23.733], [0.746, 0.377, 22.264], [6.307, 8.52, 17.892], [7.747, 5.624, 22.261], [9.498, 7.033, 21.779], [5.995, 8.29, 23.36], [2.496, 9.761, 21.973], [9.655, 7.092, 16.343], [6.449, 3.321, 15.046], [6.136, 7.903, 14.368], [9.51, 5.918, 18.18], [1.872, 8.0, 14.244], [0.604, 2.147, 15.352], [1.071, 6.069, 13.322], [9.829, 7.763, 14.221], [9.51, 3.43, 18.047], [4.239, 4.703, 18.215], [1.897, 4.196, 12.78], [5.078, 9.632, 14.018], [0.719, 8.425, 19.794], [7.906, 7.091, 13.402], [4.41, 9.08, 16.153], [0.85, 1.815, 12.624], [2.519, 7.28, 16.223], [9.466, 0.585, 18.103]]}, "structure_after_r2SCAN": {"cell_angstrom": [10.5, 10.5, 29.0], "elements": "Si O Si O O O O O O Si O O O O Si Si O Si O Si O O O O Si O Si Si O O Si O O Si Si Si O O O Si O Si O O O Si Si Si Si O O O O O O O O O O O Si Si O O Si O O Si O O O O Hf O O O O O O O O O O O Hf Hf Hf O Hf O O O O O Hf Hf O O Hf O Hf O O O Hf O O O O Hf Hf O O Hf O O O O Hf Hf O O Hf Hf O O Hf O O Hf O O O Hf Hf O O O Hf O Hf O Hf O Lu Rb O O O Rb Lu O O Lu O Lu O Lu O O Lu O", "tags": "111010101100101011100001100001100000100110101101111001101110001000011100111121222112111212221112212122221211222122212111211211122111122112212222111111111111111111", "positions_angstrom": [[5.067, 2.283, 11.56], [10.524, 0.967, 10.349], [0.818, 8.894, 14.398], [9.895, 1.526, 6.138], [7.843, 4.985, 12.98], [2.95, 8.216, 5.415], [0.415, 10.319, 13.863], [3.954, 6.67, 8.84], [8.15, 2.537, 12.35], [0.175, 0.449, 11.983], [7.539, 0.433, 5.369], [5.524, 9.154, 5.34], [1.998, 7.336, 11.5], [8.316, 4.594, 7.781], [7.617, 0.987, 12.43], [4.426, 3.384, 8.663], [3.65, 2.011, 12.336], [7.15, 4.969, 8.865], [1.995, 2.623, 10.34], [0.412, 2.685, 6.68], [1.203, 8.597, 7.327], [1.874, 0.763, 8.305], [1.94, 2.366, 6.264], [7.115, 6.608, 9.08], [7.0, 8.0, 10.003], [10.326, 4.081, 6.115], [7.068, 9.426, 5.81], [8.041, 10.284, 8.41], [0.317, 2.795, 8.309], [6.19, 1.069, 11.496], [2.606, 8.912, 11.434], [9.375, 7.399, 7.361], [2.1, 6.208, 6.91], [9.219, 7.242, 5.743], [4.06, 9.236, 6.07], [2.875, 1.327, 7.115], [1.265, 9.759, 11.658], [3.12, 4.274, 8.335], [8.546, 5.795, 5.418], [7.383, 3.921, 11.898], [9.019, 0.183, 12.19], [1.636, 7.568, 6.137], [5.457, 8.437, 9.962], [5.764, 4.244, 8.31], [7.508, 4.301, 10.331], [2.162, 2.715, 11.953], [8.265, 1.59, 6.246], [4.167, 8.263, 9.06], [0.707, 6.841, 10.515], [4.667, 2.813, 10.126], [7.738, 9.492, 9.784], [0.289, 7.352, 5.21], [3.415, 0.221, 6.071], [10.294, 6.22, 11.706], [3.842, 9.219, 12.393], [9.588, 9.929, 8.074], [7.417, 7.664, 11.484], [5.814, 3.543, 12.287], [6.91, 0.468, 13.807], [7.849, 1.303, 7.825], [10.303, 8.498, 8.124], [2.657, 5.803, 8.384], [1.427, 5.868, 9.452], [7.112, 9.356, 7.442], [8.732, 4.411, 6.237], [4.313, 8.902, 7.621], [8.168, 8.371, 5.209], [1.018, 1.743, 9.346], [2.977, 8.994, 9.859], [10.478, 8.007, 9.672], [4.19, 2.051, 7.761], [7.878, 3.098, 5.744], [4.594, 9.711, 17.904], [4.581, 0.49, 19.756], [1.182, 5.811, 15.535], [6.38, 0.421, 17.874], [1.109, 4.056, 23.524], [4.607, 5.818, 19.81], [4.61, 4.057, 23.524], [1.11, 9.306, 23.525], [9.862, 1.647, 21.515], [4.708, 8.313, 19.39], [8.078, 6.253, 15.671], [8.11, 9.305, 23.524], [8.115, 9.744, 18.306], [1.125, 4.453, 18.245], [6.386, 7.131, 19.426], [4.612, 9.305, 23.524], [2.887, 7.147, 19.429], [6.361, 9.623, 21.705], [6.359, 1.65, 21.515], [9.862, 9.622, 21.704], [8.081, 8.319, 19.77], [8.125, 0.514, 19.858], [6.298, 7.115, 16.016], [2.86, 8.155, 23.095], [4.607, 6.865, 23.462], [6.512, 3.274, 17.728], [9.861, 2.906, 23.097], [8.139, 5.735, 19.873], [4.611, 5.49, 21.994], [8.113, 4.056, 23.525], [8.113, 6.864, 23.465], [4.612, 1.616, 23.472], [9.833, 7.144, 19.47], [2.86, 4.374, 21.706], [1.105, 5.745, 19.88], [2.685, 5.876, 17.893], [9.861, 4.37, 21.702], [6.361, 2.905, 23.098], [9.861, 8.154, 23.096], [8.124, 3.006, 19.675], [1.111, 6.864, 23.469], [4.612, 0.243, 21.999], [2.855, 6.901, 21.511], [2.708, 3.27, 17.707], [1.111, 1.615, 23.47], [6.54, 5.831, 17.897], [8.132, 4.419, 18.274], [1.092, 9.679, 18.059], [2.862, 1.653, 21.517], [2.842, 8.451, 17.808], [9.893, 1.864, 19.368], [2.861, 2.907, 23.099], [1.111, 0.487, 19.767], [9.659, 8.403, 17.809], [2.887, 1.864, 19.296], [6.362, 4.373, 21.707], [6.362, 6.898, 21.513], [6.297, 1.897, 19.328], [1.111, 3.019, 19.667], [0.93, 8.912, 16.069], [4.681, 5.958, 16.008], [8.112, 0.24, 21.997], [1.11, 5.492, 21.995], [2.844, 0.444, 17.767], [4.598, 2.992, 19.48], [8.111, 1.614, 23.467], [1.112, 0.242, 21.998], [6.638, 8.391, 17.635], [8.113, 5.489, 21.995], [9.864, 6.898, 21.513], [6.361, 8.155, 23.095], [2.862, 9.626, 21.708], [9.984, 6.962, 16.136], [6.708, 3.181, 14.92], [6.546, 7.83, 14.184], [9.886, 5.763, 17.957], [2.164, 7.981, 14.098], [0.968, 2.142, 15.26], [1.323, 6.035, 13.236], [10.136, 7.75, 14.1], [9.872, 3.284, 17.785], [4.589, 4.574, 17.953], [2.08, 4.16, 12.666], [5.346, 9.482, 13.793], [1.064, 8.278, 19.539], [8.31, 6.97, 13.109], [4.701, 8.927, 15.918], [0.945, 1.817, 12.573], [2.901, 7.204, 16.004], [9.83, 0.44, 17.87]]}, "run_times": ["melt and quench of 2 cells with the learned potential PET-MAD, 64 runs (162 atoms): 2,003 to 5,338 s each on 4 vCPUs (AMD EPYC, Intel Xeon).", "r²SCAN relaxation, 128 runs (162 atoms): 145 to 901 s each on 16 vCPUs (AMD EPYC, Intel Xeon).", "HSE06 single point, 4 runs (162 atoms): 586 to 920 s each on 16 vCPUs (AMD EPYC, Intel Xeon)."]}